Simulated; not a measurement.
{"material": "amorphous Sc₀.₇B₀.₃O₀.₉₁N₀.₃₉ on GaN", "family": "amorphous insulators on GaN and silicon carbide", "design": {"channel": "GaN", "host": "Sc", "guest": "B", "share": 0.3, "nitrogen": 0.3}, "what": "one periodic stack of amorphous Sc₀.₇B₀.₃O₀.₉₁N₀.₃₉ and GaN(0001), with two interfaces", "formula": "Ga120Sc37B16H18N143O54", "method": "Quenched from the melt with the learned potential PET-MAD, and partly relaxed in r²SCAN with the channel's inner planes held. The barriers use this stack's line-up, HSE06 edges for the channel, and dielectric-dependent PBE0 edges for the vibrating glass. The channel is two mirrored halves, whose backs are capped with hydrogen and face each other across a gap.", "check_against_measurements": {"summary": "Barriers for holes were compared with 18 photoemission values from three groups, mostly of simple oxides on GaN. A change of insulator within one group's values was 0.63 eV off, against 1.03 eV for predicting no change, but among the metal oxides alone it was hardly better than predicting no change. Barriers for electrons failed the same check (1.6 eV off, no better than no change), and oxynitrides, the interface's own dipole and the other properties are unchecked.", "properties": {"barrier for holes": {"bar": "missed, with an error in a change of 0.63 eV, where 0.5 was allowed and predicting no change gives 1.03", "least_change_taken_as_resolved": "0.65 eV"}}, "failed": {"barrier for electrons": "an error in a change of 1.63 eV, against a bar of 0.50 and 1.60 for predicting no change"}}, "known_limit": "Against 12 measured cases on GaN and SiC, ten of this method's conduction edges were within about 0.8 eV, as often high as low. MgO's was about 3 eV too low, and that of an oxide of Al and Ti 1.5 eV too high. So a change in the barrier for electrons between insulators was no better than predicting none.", "caveats": ["By our own rule, a cell is partly crystallised if its cations' strongest Bragg peak is over half a perfect crystal's. Glassy ones have 0.15 to 0.4 of it, and some lie between.", "The hybrid's gaps of these glasses can miss those of real films by about 2 eV either way. Silica's is 9.9 eV against a measured 8.9 (Afanas'ev and Stesmans, 2000), and MgO's barriers on GaN are 2.3 eV for holes and 0.1 for electrons, against a measured 1.2 and 2.8 (Supardan and colleagues, 2019)."], "quench_ps": 13.8, "partly_crystallised": false, "strongest_bragg_peak_of_the_cations": 0.32, "barriers_ev": {"electrons": 1.491, "holes": 0.271}, "r2scan_gap_at_one_k_point_ev": 1.938, "largest_force_left_ev_angstrom": 0.108, "structure_from_learned_potential": {"lattice_angstrom": [[9.567, 5.524, 0.0], [-9.567, 5.524, 0.0], [0.0, 0.0, 47.503]], "sites_fractional": [["Ga", 0.0051, 0.4997, 0.5901], ["Ga", 0.1694, 0.835, 0.5906], ["Ga", 0.0046, 0.0003, 0.5907], ["Ga", 0.1715, 0.3342, 0.5919], ["Ga", 0.3367, 0.6651, 0.5897], ["Ga", 0.3367, 0.1658, 0.5922], ["Ga", 0.5019, 0.4986, 0.5885], ["Ga", 0.6684, 0.8337, 0.5903], ["Ga", 0.5035, 0.0012, 0.592], ["Ga", 0.6687, 0.332, 0.5918], ["Ga", 0.8357, 0.6671, 0.5914], ["Ga", 0.8383, 0.1695, 0.5914], ["N", 0.1709, 0.6676, 0.5778], ["N", 0.3369, 0.0006, 0.577], ["N", 0.1697, 0.1678, 0.5777], ["N", 0.3351, 0.4985, 0.5762], ["N", 0.5018, 0.8329, 0.5772], ["N", 0.5026, 0.3328, 0.5772], ["N", 0.6683, 0.6666, 0.5772], ["N", 0.8366, 0.0012, 0.5781], ["N", 0.6714, 0.1668, 0.5775], ["N", 0.8371, 0.5003, 0.5774], ["N", 0.0013, 0.8334, 0.577], ["N", 0.005, 0.3326, 0.5775], ["Ga", 0.1672, 0.6671, 0.5361], ["Ga", 0.3341, 0.0004, 0.5363], ["Ga", 0.1675, 0.1671, 0.5365], ["Ga", 0.333, 0.4994, 0.5354], ["Ga", 0.5002, 0.8338, 0.5361], ["Ga", 0.5002, 0.3325, 0.536], ["Ga", 0.6672, 0.6668, 0.5359], ["Ga", 0.834, 0.0006, 0.5363], ["Ga", 0.6672, 0.1666, 0.5364], ["Ga", 0.8334, 0.4998, 0.5363], ["Ga", 0.0001, 0.8333, 0.536], ["Ga", 0.0007, 0.3329, 0.5361], ["N", 0.0, 0.5, 0.5225], ["N", 0.1667, 0.8333, 0.5225], ["N", 0.0, 0.0, 0.5225], ["N", 0.1667, 0.3333, 0.5225], ["N", 0.3333, 0.6667, 0.5225], ["N", 0.3333, 0.1667, 0.5225], ["N", 0.5, 0.5, 0.5225], ["N", 0.6667, 0.8333, 0.5225], ["N", 0.5, 0.0, 0.5225], ["N", 0.6667, 0.3333, 0.5225], ["N", 0.8333, 0.6667, 0.5225], ["N", 0.8333, 0.1667, 0.5225], ["Ga", 0.0, 0.5, 0.4813], ["Ga", 0.1667, 0.8333, 0.4813], ["Ga", 0.0, 0.0, 0.4813], ["Ga", 0.1667, 0.3333, 0.4813], ["Ga", 0.3333, 0.6667, 0.4813], ["Ga", 0.3333, 0.1667, 0.4813], ["Ga", 0.5, 0.5, 0.4813], ["Ga", 0.6667, 0.8333, 0.4813], ["Ga", 0.5, 0.0, 0.4813], ["Ga", 0.6667, 0.3333, 0.4813], ["Ga", 0.8333, 0.6667, 0.4813], ["Ga", 0.8333, 0.1667, 0.4813], ["N", 0.1667, 0.6667, 0.4678], ["N", 0.3333, 1.0, 0.4678], ["N", 0.1667, 0.1667, 0.4678], ["N", 0.3333, 0.5, 0.4678], ["N", 0.5, 0.8333, 0.4678], ["N", 0.5, 0.3333, 0.4678], ["N", 0.6667, 0.6667, 0.4678], ["N", 0.8333, 1.0, 0.4678], ["N", 0.6667, 0.1667, 0.4678], ["N", 0.8333, 0.5, 0.4678], ["N", 0.0, 0.8333, 0.4678], ["N", 1.0, 0.3333, 0.4678], ["Ga", 0.1667, 0.6667, 0.4266], ["Ga", 0.3333, 1.0, 0.4266], ["Ga", 0.1667, 0.1667, 0.4266], ["Ga", 0.3333, 0.5, 0.4266], ["Ga", 0.5, 0.8333, 0.4266], ["Ga", 0.5, 0.3333, 0.4266], ["Ga", 0.6667, 0.6667, 0.4266], ["Ga", 0.8333, 1.0, 0.4266], ["Ga", 0.6667, 0.1667, 0.4266], ["Ga", 0.8333, 0.5, 0.4266], ["Ga", 0.0, 0.8333, 0.4266], ["Ga", 1.0, 0.3333, 0.4266], ["N", 0.0, 0.5, 0.4132], ["N", 0.1667, 0.8333, 0.4132], ["N", 0.0, 0.0, 0.4132], ["N", 0.1667, 0.3333, 0.4132], ["N", 0.3333, 0.6667, 0.4132], ["N", 0.3333, 0.1667, 0.4132], ["N", 0.5, 0.5, 0.4132], ["N", 0.6667, 0.8333, 0.4132], ["N", 0.5, 0.0, 0.4132], ["N", 0.6667, 0.3333, 0.4132], ["N", 0.8333, 0.6667, 0.4132], ["N", 0.8333, 0.1667, 0.4132], ["Ga", 0.0, 0.5, 0.372], ["Ga", 0.1667, 0.8333, 0.372], ["Ga", 0.0, 0.0, 0.372], ["Ga", 0.1667, 0.3333, 0.372], ["Ga", 0.3333, 0.6667, 0.372], ["Ga", 0.3333, 0.1667, 0.372], ["Ga", 0.5, 0.5, 0.372], ["Ga", 0.6667, 0.8333, 0.372], ["Ga", 0.5, 0.0, 0.372], ["Ga", 0.6667, 0.3333, 0.372], ["Ga", 0.8333, 0.6667, 0.372], ["Ga", 0.8333, 0.1667, 0.372], ["N", 0.1667, 0.6667, 0.3585], ["N", 0.3333, 1.0, 0.3585], ["N", 0.1667, 0.1667, 0.3585], ["N", 0.3333, 0.5, 0.3585], ["N", 0.5, 0.8333, 0.3585], ["N", 0.5, 0.3333, 0.3585], ["N", 0.6667, 0.6667, 0.3585], ["N", 0.8333, 1.0, 0.3585], ["N", 0.6667, 0.1667, 0.3585], ["N", 0.8333, 0.5, 0.3585], ["N", 0.0, 0.8333, 0.3585], ["N", 1.0, 0.3333, 0.3585], ["H", 0.3333, 1.0, 0.337], ["H", 0.1667, 0.1667, 0.337], ["H", 0.3333, 0.5, 0.337], ["H", 0.5, 0.8333, 0.337], ["H", 0.6667, 0.6667, 0.337], ["H", 0.6667, 0.1667, 0.337], ["H", 0.8333, 0.5, 0.337], ["H", 0.0, 0.8333, 0.337], ["H", 1.0, 0.3333, 0.337], ["Ga", 0.9989, 0.4955, 0.9996], ["Ga", 0.1689, 0.8345, 0.999], ["Ga", 0.0044, 0.0038, 0.9992], ["Ga", 0.1582, 0.3211, 0.9976], ["Ga", 0.3283, 0.6626, 0.0006], ["Ga", 0.3397, 0.168, 0.0003], ["Ga", 0.4996, 0.5023, 0.0021], ["Ga", 0.6686, 0.8505, 0.0011], ["Ga", 0.5211, 0.9988, 0.9985], ["Ga", 0.6661, 0.3375, 0.0024], ["Ga", 0.8336, 0.6707, 0.9999], ["Ga", 0.8194, 0.1481, 0.0008], ["N", 0.1627, 0.6641, 0.0133], ["N", 0.3443, 0.9998, 0.0107], ["N", 0.1723, 0.1653, 0.0134], ["N", 0.3267, 0.4925, 0.0123], ["N", 0.4925, 0.8253, 0.0148], ["N", 0.5013, 0.3382, 0.0153], ["N", 0.6657, 0.674, 0.0118], ["N", 0.8419, 0.999, 0.0164], ["N", 0.6671, 0.1733, 0.0144], ["N", 0.8351, 0.5036, 0.0131], ["N", 0.0023, 0.8355, 0.0129], ["N", 0.9923, 0.3237, 0.012], ["Ga", 0.1661, 0.6667, 0.0544], ["Ga", 0.3352, 0.9998, 0.0535], ["Ga", 0.1671, 0.1665, 0.0544], ["Ga", 0.3316, 0.4985, 0.0543], ["Ga", 0.4987, 0.8324, 0.0553], ["Ga", 0.4998, 0.3335, 0.0557], ["Ga", 0.6671, 0.6684, 0.0544], ["Ga", 0.8352, 0.0001, 0.0561], ["Ga", 0.6665, 0.1672, 0.0553], ["Ga", 0.8343, 0.5008, 0.0546], ["Ga", 0.0006, 0.8344, 0.0542], ["Ga", 0.9991, 0.3317, 0.0539], ["N", 0.0, 0.5, 0.0681], ["N", 0.1667, 0.8333, 0.0681], ["N", 0.0, 0.0, 0.0681], ["N", 0.1667, 0.3333, 0.0681], ["N", 0.3333, 0.6667, 0.0681], ["N", 0.3333, 0.1667, 0.0681], ["N", 0.5, 0.5, 0.0681], ["N", 0.6667, 0.8333, 0.0681], ["N", 0.5, 0.0, 0.0681], ["N", 0.6667, 0.3333, 0.0681], ["N", 0.8333, 0.6667, 0.0681], ["N", 0.8333, 0.1667, 0.0681], ["Ga", 0.0, 0.5, 0.1093], ["Ga", 0.1667, 0.8333, 0.1093], ["Ga", 0.0, 0.0, 0.1093], ["Ga", 0.1667, 0.3333, 0.1093], ["Ga", 0.3333, 0.6667, 0.1093], ["Ga", 0.3333, 0.1667, 0.1093], ["Ga", 0.5, 0.5, 0.1093], ["Ga", 0.6667, 0.8333, 0.1093], ["Ga", 0.5, 0.0, 0.1093], ["Ga", 0.6667, 0.3333, 0.1093], ["Ga", 0.8333, 0.6667, 0.1093], ["Ga", 0.8333, 0.1667, 0.1093], ["N", 0.1667, 0.6667, 0.1228], ["N", 0.3333, 1.0, 0.1228], ["N", 0.1667, 0.1667, 0.1228], ["N", 0.3333, 0.5, 0.1228], ["N", 0.5, 0.8333, 0.1228], ["N", 0.5, 0.3333, 0.1228], ["N", 0.6667, 0.6667, 0.1228], ["N", 0.8333, 1.0, 0.1228], ["N", 0.6667, 0.1667, 0.1228], ["N", 0.8333, 0.5, 0.1228], ["N", 0.0, 0.8333, 0.1228], ["N", 1.0, 0.3333, 0.1228], ["Ga", 0.1667, 0.6667, 0.164], ["Ga", 0.3333, 1.0, 0.164], ["Ga", 0.1667, 0.1667, 0.164], ["Ga", 0.3333, 0.5, 0.164], ["Ga", 0.5, 0.8333, 0.164], ["Ga", 0.5, 0.3333, 0.164], ["Ga", 0.6667, 0.6667, 0.164], ["Ga", 0.8333, 1.0, 0.164], ["Ga", 0.6667, 0.1667, 0.164], ["Ga", 0.8333, 0.5, 0.164], ["Ga", 0.0, 0.8333, 0.164], ["Ga", 1.0, 0.3333, 0.164], ["N", 0.0, 0.5, 0.1775], ["N", 0.1667, 0.8333, 0.1775], ["N", 0.0, 0.0, 0.1775], ["N", 0.1667, 0.3333, 0.1775], ["N", 0.3333, 0.6667, 0.1775], ["N", 0.3333, 0.1667, 0.1775], ["N", 0.5, 0.5, 0.1775], ["N", 0.6667, 0.8333, 0.1775], ["N", 0.5, 0.0, 0.1775], ["N", 0.6667, 0.3333, 0.1775], ["N", 0.8333, 0.6667, 0.1775], ["N", 0.8333, 0.1667, 0.1775], ["Ga", 0.0, 0.5, 0.2187], ["Ga", 0.1667, 0.8333, 0.2187], ["Ga", 0.0, 0.0, 0.2187], ["Ga", 0.1667, 0.3333, 0.2187], ["Ga", 0.3333, 0.6667, 0.2187], ["Ga", 0.3333, 0.1667, 0.2187], ["Ga", 0.5, 0.5, 0.2187], ["Ga", 0.6667, 0.8333, 0.2187], ["Ga", 0.5, 0.0, 0.2187], ["Ga", 0.6667, 0.3333, 0.2187], ["Ga", 0.8333, 0.6667, 0.2187], ["Ga", 0.8333, 0.1667, 0.2187], ["N", 0.1667, 0.6667, 0.2322], ["N", 0.3333, 1.0, 0.2322], ["N", 0.1667, 0.1667, 0.2322], ["N", 0.3333, 0.5, 0.2322], ["N", 0.5, 0.8333, 0.2322], ["N", 0.5, 0.3333, 0.2322], ["N", 0.6667, 0.6667, 0.2322], ["N", 0.8333, 1.0, 0.2322], ["N", 0.6667, 0.1667, 0.2322], ["N", 0.8333, 0.5, 0.2322], ["N", 0.0, 0.8333, 0.2322], ["N", 1.0, 0.3333, 0.2322], ["H", 0.3333, 1.0, 0.2536], ["H", 0.1667, 0.1667, 0.2536], ["H", 0.3333, 0.5, 0.2536], ["H", 0.5, 0.8333, 0.2536], ["H", 0.6667, 0.6667, 0.2536], ["H", 0.6667, 0.1667, 0.2536], ["H", 0.8333, 0.5, 0.2536], ["H", 0.0, 0.8333, 0.2536], ["H", 1.0, 0.3333, 0.2536], ["O", 0.8517, 0.3547, 0.6756], ["Sc", 0.355, 0.8686, 0.8246], ["O", 0.2855, 0.2022, 0.7276], ["N", 0.4291, 0.5225, 0.827], ["Sc", 0.8061, 0.988, 0.941], ["N", 0.074, 0.6427, 0.7884], ["O", 0.7311, 0.8288, 0.8041], ["O", 0.9956, 0.3975, 0.7382], ["O", 0.4723, 0.4979, 0.6308], ["O", 0.1684, 0.9861, 0.6789], ["O", 0.7017, 0.153, 0.8415], ["Sc", 0.0867, 0.333, 0.7732], ["O", 0.3164, 0.6462, 0.9619], ["Sc", 0.8283, 0.5001, 0.9388], ["Sc", 0.9502, 0.5021, 0.7036], ["O", 0.1176, 0.1531, 0.9161], ["Sc", 0.5317, 0.736, 0.8164], ["Sc", 0.3372, 0.9942, 0.6504], ["N", 0.337, 0.8018, 0.9025], ["O", 0.5148, 0.6927, 0.6817], ["O", 0.3561, 0.6319, 0.6293], ["B", 0.3726, 0.3033, 0.7092], ["B", 0.6673, 0.459, 0.7832], ["Sc", 0.0009, 0.8257, 0.6525], ["O", 0.4551, 0.5854, 0.9091], ["O", 0.9833, 0.42, 0.8608], ["Sc", 0.0236, 0.3496, 0.6548], ["N", 0.9101, 0.333, 0.8004], ["Sc", 0.247, 0.6483, 0.7699], ["O", 0.0045, 0.4846, 0.6293], ["O", 0.0109, 0.678, 0.6812], ["O", 0.7882, 0.587, 0.7851], ["O", 0.3421, 0.3123, 0.6821], ["N", 0.2003, 0.4647, 0.8042], ["Sc", 0.9036, 0.4778, 0.7694], ["B", 0.4097, 0.8967, 0.8835], ["N", 0.3384, 0.1663, 0.6316], ["O", 0.8255, 0.6674, 0.9606], ["N", 0.5241, 0.4147, 0.7894], ["Sc", 0.4978, 0.8303, 0.6529], ["O", 0.1346, 0.4908, 0.6963], ["Sc", 0.0637, 0.5266, 0.8251], ["O", 0.15, 0.8283, 0.9604], ["N", 0.6692, 0.331, 0.6314], ["N", 0.5088, 0.1635, 0.6785], ["O", 0.7212, 0.5266, 0.9049], ["Sc", 0.8723, 0.7417, 0.7436], ["O", 0.5295, 0.8154, 0.7324], ["O", 0.6804, 0.9861, 0.6771], ["O", 0.8587, 0.1784, 0.6323], ["B", 0.0931, 0.0418, 0.7756], ["O", 0.0172, 0.1505, 0.6804], ["Sc", 0.9817, 0.8229, 0.9375], ["Sc", 0.3181, 0.491, 0.9419], ["B", 0.6126, 0.0162, 0.8497], ["N", 0.2475, 0.5019, 0.7422], ["B", 0.1314, 0.4578, 0.7249], ["N", 0.6439, 0.9081, 0.8424], ["Sc", 0.3298, 0.6266, 0.8848], ["O", 0.6814, 0.6408, 0.7225], ["N", 0.8298, 0.6663, 0.6312], ["O", 0.9038, 0.1505, 0.9146], ["Sc", 0.1793, 0.8336, 0.7042], ["Sc", 0.0645, 0.0573, 0.7169], ["O", 0.1817, 0.5111, 0.9139], ["N", 0.2067, 0.3689, 0.6333], ["O", 0.8268, 0.8342, 0.6755], ["B", 0.3018, 0.5382, 0.8245], ["O", 0.4231, 0.794, 0.7907], ["O", 0.8426, 0.9166, 0.7347], ["Sc", 0.6717, 0.1642, 0.6539], ["B", 0.5003, 0.131, 0.7054], ["Sc", 0.3605, 0.6843, 0.7089], ["B", 0.6142, 0.5183, 0.7078], ["Sc", 0.8441, 0.4978, 0.646], ["O", 0.6794, 0.3452, 0.7733], ["N", 0.0038, 0.6758, 0.9147], ["N", 0.0548, 0.1351, 0.7632], ["O", 0.0093, 0.0052, 0.6308], ["O", 0.6917, 0.0504, 0.7726], ["N", 0.0016, 0.0259, 0.9593], ["Sc", 0.8433, 0.9939, 0.7731], ["Sc", 0.492, 0.9446, 0.7559], ["O", 0.971, 0.6457, 0.8431], ["O", 0.9896, 0.9057, 0.7827], ["N", 0.6791, 0.9983, 0.9732], ["N", 0.1435, 0.3005, 0.9572], ["O", 0.2054, 0.9179, 0.8167], ["Sc", 0.6703, 0.6708, 0.6523], ["Sc", 0.6948, 0.1929, 0.7979], ["O", 0.0624, 0.883, 0.7293], ["O", 0.1638, 0.8436, 0.6293], ["O", 0.646, 0.5056, 0.6802], ["O", 0.6393, 0.3618, 0.9629], ["B", 0.3414, 0.4982, 0.6323], ["N", 0.4756, 0.9777, 0.8613], ["Sc", 0.5023, 0.3238, 0.6531], ["O", 0.237, 0.0879, 0.7817], ["B", 0.2943, 0.0204, 0.7977], ["O", 0.7883, 0.8238, 0.9222], ["O", 0.8522, 0.38, 0.9115], ["O", 0.3879, 0.2215, 0.9627], ["B", 0.0175, 0.1565, 0.8986], ["O", 0.2706, 0.7739, 0.7366], ["O", 0.5051, 0.398, 0.7214], ["B", 0.7597, 0.9374, 0.8236], ["Sc", 0.9972, 0.3581, 0.9286], ["Sc", 0.9957, 0.7489, 0.8082], ["O", 0.6702, 0.8334, 0.63], ["Sc", 0.6441, 0.6242, 0.9233], ["B", 0.5059, 0.3449, 0.9601], ["Sc", 0.4377, 0.2178, 0.7593], ["N", 0.4856, 0.1009, 0.7327], ["O", 0.4997, 0.4727, 0.9592], ["O", 0.3395, 0.8236, 0.6805], ["B", 0.4711, 0.4632, 0.808], ["Sc", 0.9167, 0.232, 0.844], ["Sc", 0.1778, 0.6966, 0.9344], ["Sc", 0.9038, 0.5411, 0.8812], ["N", 0.508, 0.9957, 0.6314], ["B", 0.0932, 0.1608, 0.9459], ["O", 0.8871, 0.5729, 0.7344], ["Sc", 0.6805, 0.8345, 0.7065], ["Sc", 0.1832, 0.1721, 0.6536], ["N", 0.4359, 0.0568, 0.7934], ["Sc", 0.8465, 0.006, 0.6542], ["O", 0.8784, 0.0584, 0.8186], ["O", 0.9915, 0.4877, 0.9602], ["O", 0.0231, 0.1767, 0.8712], ["N", 0.3072, 0.6543, 0.8411]]}, "structure_after_r2scan": {"lattice_angstrom": [[9.567, 5.524, 0.0], [-9.567, 5.524, 0.0], [0.0, 0.0, 47.503]], "sites_fractional": [["Ga", 0.0033, 0.4995, 0.5901], ["Ga", 0.1666, 0.8353, 0.5905], ["Ga", 0.0022, 0.0007, 0.5909], ["Ga", 0.1689, 0.3343, 0.5921], ["Ga", 0.3346, 0.665, 0.5895], ["Ga", 0.3342, 0.1665, 0.5923], ["Ga", 0.4992, 0.4986, 0.5888], ["Ga", 0.6658, 0.8337, 0.5905], ["Ga", 0.5009, 0.0014, 0.5919], ["Ga", 0.6656, 0.3319, 0.5919], ["Ga", 0.8331, 0.6676, 0.5915], ["Ga", 0.8359, 0.17, 0.5916], ["N", 0.169, 0.6679, 0.5777], ["N", 0.3344, 0.001, 0.5771], ["N", 0.1672, 0.168, 0.5778], ["N", 0.333, 0.4985, 0.5761], ["N", 0.4996, 0.8329, 0.5772], ["N", 0.5004, 0.3335, 0.5771], ["N", 0.6655, 0.6667, 0.5773], ["N", 0.8342, 0.0015, 0.5782], ["N", 0.6695, 0.1672, 0.5775], ["N", 0.8354, 0.5006, 0.5776], ["N", 0.999, 0.834, 0.577], ["N", 0.0028, 0.3326, 0.5774], ["Ga", 0.1669, 0.6672, 0.5362], ["Ga", 0.3338, 0.0006, 0.5364], ["Ga", 0.1672, 0.1672, 0.5366], ["Ga", 0.3328, 0.4993, 0.5355], ["Ga", 0.5, 0.8339, 0.5362], ["Ga", 0.5, 0.3327, 0.5362], ["Ga", 0.6669, 0.6668, 0.536], ["Ga", 0.8338, 0.0007, 0.5365], ["Ga", 0.6671, 0.1668, 0.5366], ["Ga", 0.8331, 0.4999, 0.5366], ["Ga", 0.9997, 0.8334, 0.5362], ["Ga", 0.0005, 0.3328, 0.5363], ["N", 0.0, 0.5, 0.5225], ["N", 0.1667, 0.8333, 0.5225], ["N", 0.0, 0.0, 0.5225], ["N", 0.1667, 0.3333, 0.5225], ["N", 0.3333, 0.6667, 0.5225], ["N", 0.3333, 0.1667, 0.5225], ["N", 0.5, 0.5, 0.5225], ["N", 0.6667, 0.8333, 0.5225], ["N", 0.5, 0.0, 0.5225], ["N", 0.6667, 0.3333, 0.5225], ["N", 0.8333, 0.6667, 0.5225], ["N", 0.8333, 0.1667, 0.5225], ["Ga", 0.0, 0.5, 0.4813], ["Ga", 0.1667, 0.8333, 0.4813], ["Ga", 0.0, 0.0, 0.4813], ["Ga", 0.1667, 0.3333, 0.4813], ["Ga", 0.3333, 0.6667, 0.4813], ["Ga", 0.3333, 0.1667, 0.4813], ["Ga", 0.5, 0.5, 0.4813], ["Ga", 0.6667, 0.8333, 0.4813], ["Ga", 0.5, 0.0, 0.4813], ["Ga", 0.6667, 0.3333, 0.4813], ["Ga", 0.8333, 0.6667, 0.4813], ["Ga", 0.8333, 0.1667, 0.4813], ["N", 0.1667, 0.6667, 0.4678], ["N", 0.3333, 1.0, 0.4678], ["N", 0.1667, 0.1667, 0.4678], ["N", 0.3333, 0.5, 0.4678], ["N", 0.5, 0.8333, 0.4678], ["N", 0.5, 0.3333, 0.4678], ["N", 0.6667, 0.6667, 0.4678], ["N", 0.8333, 1.0, 0.4678], ["N", 0.6667, 0.1667, 0.4678], ["N", 0.8333, 0.5, 0.4678], ["N", 0.0, 0.8333, 0.4678], ["N", 1.0, 0.3333, 0.4678], ["Ga", 0.1667, 0.6667, 0.4266], ["Ga", 0.3333, 1.0, 0.4266], ["Ga", 0.1667, 0.1667, 0.4266], ["Ga", 0.3333, 0.5, 0.4266], ["Ga", 0.5, 0.8333, 0.4266], ["Ga", 0.5, 0.3333, 0.4266], ["Ga", 0.6667, 0.6667, 0.4266], ["Ga", 0.8333, 1.0, 0.4266], ["Ga", 0.6667, 0.1667, 0.4266], ["Ga", 0.8333, 0.5, 0.4266], ["Ga", 0.0, 0.8333, 0.4266], ["Ga", 1.0, 0.3333, 0.4266], ["N", 0.0, 0.5, 0.4132], ["N", 0.1667, 0.8333, 0.4132], ["N", 0.0, 0.0, 0.4132], ["N", 0.1667, 0.3333, 0.4132], ["N", 0.3333, 0.6667, 0.4132], ["N", 0.3333, 0.1667, 0.4132], ["N", 0.5, 0.5, 0.4132], ["N", 0.6667, 0.8333, 0.4132], ["N", 0.5, 0.0, 0.4132], ["N", 0.6667, 0.3333, 0.4132], ["N", 0.8333, 0.6667, 0.4132], ["N", 0.8333, 0.1667, 0.4132], ["Ga", 0.0, 0.5, 0.372], ["Ga", 0.1667, 0.8333, 0.372], ["Ga", 0.0, 0.0, 0.372], ["Ga", 0.1667, 0.3333, 0.372], ["Ga", 0.3333, 0.6667, 0.372], ["Ga", 0.3333, 0.1667, 0.372], ["Ga", 0.5, 0.5, 0.372], ["Ga", 0.6667, 0.8333, 0.372], ["Ga", 0.5, 0.0, 0.372], ["Ga", 0.6667, 0.3333, 0.372], ["Ga", 0.8333, 0.6667, 0.372], ["Ga", 0.8333, 0.1667, 0.372], ["N", 0.1667, 0.6667, 0.3585], ["N", 0.3333, 1.0, 0.3585], ["N", 0.1667, 0.1667, 0.3585], ["N", 0.3333, 0.5, 0.3585], ["N", 0.5, 0.8333, 0.3585], ["N", 0.5, 0.3333, 0.3585], ["N", 0.6667, 0.6667, 0.3585], ["N", 0.8333, 1.0, 0.3585], ["N", 0.6667, 0.1667, 0.3585], ["N", 0.8333, 0.5, 0.3585], ["N", 0.0, 0.8333, 0.3585], ["N", 1.0, 0.3333, 0.3585], ["H", 0.3333, 1.0, 0.337], ["H", 0.1667, 0.1667, 0.337], ["H", 0.3333, 0.5, 0.337], ["H", 0.5, 0.8333, 0.337], ["H", 0.6667, 0.6667, 0.337], ["H", 0.6667, 0.1667, 0.337], ["H", 0.8333, 0.5, 0.337], ["H", 0.0, 0.8333, 0.337], ["H", 1.0, 0.3333, 0.337], ["Ga", 0.9981, 0.4956, 0.9993], ["Ga", 0.1669, 0.8342, 0.9986], ["Ga", 0.0032, 0.0047, 0.9986], ["Ga", 0.1579, 0.3218, 0.9969], ["Ga", 0.3274, 0.6629, 0.0002], ["Ga", 0.3381, 0.1679, 0.9999], ["Ga", 0.4985, 0.5025, 0.0017], ["Ga", 0.6677, 0.851, 0.0009], ["Ga", 0.5196, 0.9986, 0.9981], ["Ga", 0.6649, 0.3373, 0.0023], ["Ga", 0.8327, 0.6709, 0.9995], ["Ga", 0.8181, 0.148, 0.0004], ["N", 0.1619, 0.6644, 0.0131], ["N", 0.3428, 0.9999, 0.0105], ["N", 0.1713, 0.1658, 0.0132], ["N", 0.3263, 0.4932, 0.0123], ["N", 0.4919, 0.8259, 0.0147], ["N", 0.5004, 0.3383, 0.0152], ["N", 0.6647, 0.674, 0.0117], ["N", 0.841, 0.9995, 0.0162], ["N", 0.666, 0.1728, 0.0143], ["N", 0.8341, 0.5037, 0.0129], ["N", 0.0009, 0.836, 0.0127], ["N", 0.9918, 0.324, 0.0118], ["Ga", 0.1659, 0.6667, 0.0542], ["Ga", 0.3352, 0.9998, 0.0533], ["Ga", 0.1668, 0.1666, 0.0541], ["Ga", 0.3314, 0.4984, 0.0541], ["Ga", 0.4985, 0.8324, 0.0552], ["Ga", 0.4995, 0.3335, 0.0556], ["Ga", 0.6669, 0.6685, 0.0542], ["Ga", 0.8352, 0.0002, 0.0559], ["Ga", 0.6664, 0.1671, 0.0551], ["Ga", 0.8343, 0.501, 0.0544], ["Ga", 0.0004, 0.8347, 0.0539], ["Ga", 0.9989, 0.3316, 0.0536], ["N", 0.0, 0.5, 0.0681], ["N", 0.1667, 0.8333, 0.0681], ["N", 0.0, 0.0, 0.0681], ["N", 0.1667, 0.3333, 0.0681], ["N", 0.3333, 0.6667, 0.0681], ["N", 0.3333, 0.1667, 0.0681], ["N", 0.5, 0.5, 0.0681], ["N", 0.6667, 0.8333, 0.0681], ["N", 0.5, 0.0, 0.0681], ["N", 0.6667, 0.3333, 0.0681], ["N", 0.8333, 0.6667, 0.0681], ["N", 0.8333, 0.1667, 0.0681], ["Ga", 0.0, 0.5, 0.1093], ["Ga", 0.1667, 0.8333, 0.1093], ["Ga", 0.0, 0.0, 0.1093], ["Ga", 0.1667, 0.3333, 0.1093], ["Ga", 0.3333, 0.6667, 0.1093], ["Ga", 0.3333, 0.1667, 0.1093], ["Ga", 0.5, 0.5, 0.1093], ["Ga", 0.6667, 0.8333, 0.1093], ["Ga", 0.5, 0.0, 0.1093], ["Ga", 0.6667, 0.3333, 0.1093], ["Ga", 0.8333, 0.6667, 0.1093], ["Ga", 0.8333, 0.1667, 0.1093], ["N", 0.1667, 0.6667, 0.1228], ["N", 0.3333, 1.0, 0.1228], ["N", 0.1667, 0.1667, 0.1228], ["N", 0.3333, 0.5, 0.1228], ["N", 0.5, 0.8333, 0.1228], ["N", 0.5, 0.3333, 0.1228], ["N", 0.6667, 0.6667, 0.1228], ["N", 0.8333, 1.0, 0.1228], ["N", 0.6667, 0.1667, 0.1228], ["N", 0.8333, 0.5, 0.1228], ["N", 0.0, 0.8333, 0.1228], ["N", 1.0, 0.3333, 0.1228], ["Ga", 0.1667, 0.6667, 0.164], ["Ga", 0.3333, 1.0, 0.164], ["Ga", 0.1667, 0.1667, 0.164], ["Ga", 0.3333, 0.5, 0.164], ["Ga", 0.5, 0.8333, 0.164], ["Ga", 0.5, 0.3333, 0.164], ["Ga", 0.6667, 0.6667, 0.164], ["Ga", 0.8333, 1.0, 0.164], ["Ga", 0.6667, 0.1667, 0.164], ["Ga", 0.8333, 0.5, 0.164], ["Ga", 0.0, 0.8333, 0.164], ["Ga", 1.0, 0.3333, 0.164], ["N", 0.0, 0.5, 0.1775], ["N", 0.1667, 0.8333, 0.1775], ["N", 0.0, 0.0, 0.1775], ["N", 0.1667, 0.3333, 0.1775], ["N", 0.3333, 0.6667, 0.1775], ["N", 0.3333, 0.1667, 0.1775], ["N", 0.5, 0.5, 0.1775], ["N", 0.6667, 0.8333, 0.1775], ["N", 0.5, 0.0, 0.1775], ["N", 0.6667, 0.3333, 0.1775], ["N", 0.8333, 0.6667, 0.1775], ["N", 0.8333, 0.1667, 0.1775], ["Ga", 0.0, 0.5, 0.2187], ["Ga", 0.1667, 0.8333, 0.2187], ["Ga", 0.0, 0.0, 0.2187], ["Ga", 0.1667, 0.3333, 0.2187], ["Ga", 0.3333, 0.6667, 0.2187], ["Ga", 0.3333, 0.1667, 0.2187], ["Ga", 0.5, 0.5, 0.2187], ["Ga", 0.6667, 0.8333, 0.2187], ["Ga", 0.5, 0.0, 0.2187], ["Ga", 0.6667, 0.3333, 0.2187], ["Ga", 0.8333, 0.6667, 0.2187], ["Ga", 0.8333, 0.1667, 0.2187], ["N", 0.1667, 0.6667, 0.2322], ["N", 0.3333, 1.0, 0.2322], ["N", 0.1667, 0.1667, 0.2322], ["N", 0.3333, 0.5, 0.2322], ["N", 0.5, 0.8333, 0.2322], ["N", 0.5, 0.3333, 0.2322], ["N", 0.6667, 0.6667, 0.2322], ["N", 0.8333, 1.0, 0.2322], ["N", 0.6667, 0.1667, 0.2322], ["N", 0.8333, 0.5, 0.2322], ["N", 0.0, 0.8333, 0.2322], ["N", 1.0, 0.3333, 0.2322], ["H", 0.3333, 1.0, 0.2536], ["H", 0.1667, 0.1667, 0.2536], ["H", 0.3333, 0.5, 0.2536], ["H", 0.5, 0.8333, 0.2536], ["H", 0.6667, 0.6667, 0.2536], ["H", 0.6667, 0.1667, 0.2536], ["H", 0.8333, 0.5, 0.2536], ["H", 0.0, 0.8333, 0.2536], ["H", 1.0, 0.3333, 0.2536], ["O", 0.845, 0.3582, 0.6754], ["Sc", 0.3407, 0.8729, 0.8252], ["O", 0.2698, 0.2107, 0.7287], ["N", 0.4011, 0.5209, 0.8325], ["Sc", 0.802, 0.9867, 0.9403], ["N", 0.0503, 0.6451, 0.7879], ["O", 0.7038, 0.8293, 0.8026], ["O", 0.9864, 0.4109, 0.7393], ["O", 0.4679, 0.4982, 0.6305], ["O", 0.1654, 0.9883, 0.6778], ["O", 0.686, 0.1566, 0.8423], ["Sc", 0.0686, 0.3377, 0.7738], ["O", 0.3149, 0.6464, 0.9616], ["Sc", 0.8247, 0.4988, 0.939], ["Sc", 0.9369, 0.5054, 0.704], ["O", 0.1093, 0.1562, 0.9151], ["Sc", 0.504, 0.7299, 0.8148], ["Sc", 0.3309, 0.9941, 0.6505], ["N", 0.3359, 0.7988, 0.9029], ["O", 0.5056, 0.6951, 0.6817], ["O", 0.3525, 0.6323, 0.6289], ["B", 0.3607, 0.3088, 0.7103], ["B", 0.6469, 0.4656, 0.786], ["Sc", 0.9949, 0.8275, 0.6528], ["O", 0.4538, 0.5867, 0.9085], ["O", 0.9694, 0.4194, 0.8604], ["Sc", 0.0202, 0.3525, 0.656], ["N", 0.893, 0.3348, 0.8002], ["Sc", 0.2249, 0.651, 0.77], ["O", 1.0, 0.4841, 0.6291], ["O", 0.0042, 0.6812, 0.6815], ["O", 0.77, 0.5923, 0.7862], ["O", 0.3353, 0.3121, 0.6825], ["N", 0.188, 0.4763, 0.8033], ["Sc", 0.8794, 0.479, 0.7697], ["B", 0.397, 0.8981, 0.8839], ["N", 0.3339, 0.1692, 0.6317], ["O", 0.8223, 0.6673, 0.9603], ["N", 0.5075, 0.4276, 0.794], ["Sc", 0.4891, 0.8294, 0.6527], ["O", 0.1189, 0.4888, 0.6961], ["Sc", 0.0435, 0.5292, 0.8249], ["O", 0.1466, 0.8276, 0.9602], ["N", 0.6639, 0.3323, 0.6314], ["N", 0.5039, 0.1642, 0.6787], ["O", 0.7173, 0.5254, 0.9049], ["Sc", 0.8606, 0.7474, 0.7437], ["O", 0.5202, 0.8272, 0.7314], ["O", 0.6734, 0.9878, 0.6764], ["O", 0.8538, 0.18, 0.6322], ["B", 0.0741, 0.045, 0.7767], ["O", 0.0095, 0.1532, 0.6804], ["Sc", 0.9797, 0.8225, 0.937], ["Sc", 0.3164, 0.4925, 0.9408], ["B", 0.5912, 0.0198, 0.8498], ["N", 0.2384, 0.5119, 0.7418], ["B", 0.1206, 0.464, 0.7251], ["N", 0.6117, 0.9082, 0.8397], ["Sc", 0.3268, 0.6263, 0.8834], ["O", 0.6689, 0.6481, 0.7226], ["N", 0.8238, 0.667, 0.6312], ["O", 0.8951, 0.1504, 0.9145], ["Sc", 0.1719, 0.8412, 0.7045], ["Sc", 0.0481, 0.0645, 0.7186], ["O", 0.1794, 0.5108, 0.913], ["N", 0.2017, 0.3697, 0.6331], ["O", 0.8195, 0.836, 0.6753], ["B", 0.2795, 0.5415, 0.8258], ["O", 0.4022, 0.7979, 0.7901], ["O", 0.8329, 0.9259, 0.7341], ["Sc", 0.6664, 0.1645, 0.6544], ["B", 0.4889, 0.1361, 0.706], ["Sc", 0.3509, 0.6894, 0.7093], ["B", 0.6019, 0.5233, 0.7087], ["Sc", 0.8411, 0.4988, 0.6455], ["O", 0.6545, 0.3492, 0.7755], ["N", 0.0018, 0.6768, 0.9145], ["N", 0.0364, 0.139, 0.7642], ["O", 0.0042, 0.007, 0.6307], ["O", 0.6737, 0.0561, 0.7722], ["N", 0.9991, 0.0267, 0.9586], ["Sc", 0.8223, 0.9971, 0.7729], ["Sc", 0.474, 0.9478, 0.7557], ["O", 0.9506, 0.6436, 0.8433], ["O", 0.9702, 0.9072, 0.7823], ["N", 0.6766, 0.997, 0.9727], ["N", 0.1432, 0.302, 0.9567], ["O", 0.188, 0.9174, 0.8167], ["Sc", 0.6638, 0.6719, 0.6529], ["Sc", 0.6741, 0.1938, 0.7987], ["O", 0.0479, 0.8878, 0.7282], ["O", 0.1575, 0.8458, 0.6289], ["O", 0.6345, 0.5081, 0.6813], ["O", 0.6368, 0.3604, 0.9629], ["B", 0.3364, 0.4981, 0.6323], ["N", 0.4575, 0.9856, 0.8622], ["Sc", 0.4976, 0.3257, 0.654], ["O", 0.2172, 0.0905, 0.7825], ["B", 0.276, 0.023, 0.7983], ["O", 0.786, 0.8232, 0.9218], ["O", 0.8492, 0.3808, 0.9116], ["O", 0.3857, 0.2207, 0.9624], ["B", 0.0069, 0.1555, 0.8979], ["O", 0.2601, 0.7813, 0.7364], ["O", 0.492, 0.405, 0.7225], ["B", 0.7304, 0.9366, 0.8222], ["Sc", 0.9951, 0.3592, 0.9281], ["Sc", 0.9758, 0.7518, 0.8089], ["O", 0.6641, 0.8335, 0.6299], ["Sc", 0.6408, 0.6238, 0.9232], ["B", 0.5037, 0.3441, 0.9601], ["Sc", 0.4199, 0.2217, 0.7609], ["N", 0.4669, 0.1075, 0.7333], ["O", 0.4976, 0.4723, 0.959], ["O", 0.3305, 0.8262, 0.68], ["B", 0.4492, 0.4631, 0.814], ["Sc", 0.8991, 0.231, 0.844], ["Sc", 0.1773, 0.6975, 0.934], ["Sc", 0.8941, 0.5408, 0.8812], ["N", 0.5027, 0.9969, 0.6312], ["B", 0.0897, 0.1622, 0.9452], ["O", 0.8662, 0.5739, 0.7342], ["Sc", 0.6706, 0.8397, 0.7062], ["Sc", 0.1785, 0.1722, 0.6544], ["N", 0.4188, 0.064, 0.7936], ["Sc", 0.8407, 0.0072, 0.6541], ["O", 0.852, 0.0567, 0.8183], ["O", 0.9882, 0.4858, 0.9601], ["O", 0.0069, 0.1716, 0.8704], ["N", 0.2861, 0.6623, 0.8405]]}, "definitions": "The barrier for holes is the channel's valence edge less the insulator's, and that for electrons is the insulator's conduction edge less the channel's. By our own rule, the glass's valence edge passes over one filled level for every 20 anions, which in oxides usually puts it 0.2 to 0.7 eV under the highest, and with nitrogen can put it further. Its conduction edge passes over up to as many empty levels that are spread over fewer than ten atoms.", "run_times": ["r²SCAN and HSE06 on the channel's crystal (4 atoms): 11 s on 16 vCPUs (Intel Xeon).", "melt, quench and vibrations of the glass with PET-MAD, 6 runs (115 atoms): 2,608 to 4,365 s each on 4 vCPUs (AMD EPYC).", "r²SCAN relaxation of the glass in the DFT code, 6 runs (115 atoms): 144 to 782 s each on 16 vCPUs (AMD EPYC, Intel Xeon).", "levels of the glass in the DFT code, once with HSE06 and twice with dielectric-dependent PBE0, 6 runs (115 atoms): 249 to 501 s each on 16 vCPUs (AMD EPYC, Intel Xeon).", "melt and quench of the insulator on the channel with PET-MAD, 10 runs (298 atoms): 774 to 1,953 s each on 16 vCPUs (AMD EPYC, Intel Xeon).", "r²SCAN relaxation of the stack in the DFT code, 10 runs (388 atoms): 407 to 899 s each on 16 vCPUs (AMD EPYC, Intel Xeon)."]}